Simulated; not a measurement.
{"formula": "CaV2O6", "space_group": "C222", "property": "refractive index and optical absorption", "method": {"name": "r²SCAN by independent particles, moved to HSE06's gap, without excitons, local fields, phonons or spin–orbit coupling", "program": "dft", "known_error": "In our tests on 54 crystals with direct gaps over 1.2 eV, it missed the refractive index measured below the gap by 3% on average, while Abbe numbers were about a quarter too high, and absorption near the edge was often only half the measured."}, "notes": ["The onsets share the error of HSE06's gap. In our tests on 35 oxides of early transition metals to which it gave over 4 eV, HSE06's gap was always wider than the measured one, mostly an edge of absorption, by 1.0 eV on average.", "Coordinates of k are in the reciprocal axes of the conventional cell.", "The remaining notes are on the crystal's structure and ground state.", "In our tests on thirteen oxides of pentavalent V, the gap in r²SCAN was from 13% narrower than the measured one to 30% wider, and more often wider."], "structure": {"cell": {"a": 7.894, "b": 12.336, "c": 7.554}, "sites": [["Ca", "2a", 0, 0, 0], ["Ca", "4h", 0, 0.2094, 0.5], ["V", "4k", 0.25, 0.25, 0.9174], ["V", "8l", 0.197, 0.4356, 0.2547], ["O", "4j", 0, 0.5, 0.2295], ["O", "8l", 0.0798, 0.2561, 0.7929], ["O", "8l", 0.1575, 0.0284, 0.7213], ["O", "8l", 0.2059, 0.352, 0.4263], ["O", "8l", 0.2315, 0.1304, 0.0548]], "relaxed_in": "r²SCAN", "starting_structure": "a guess, made by putting other elements into another crystal's structure, and relaxing or resizing it with learned potentials"}, "values": {"refractive_index_at_long_wavelengths": 2.03, "electronic_permittivity": 4.12, "refractive_index_at_589_nm": 2.1, "refractive_index_at_589_nm_by_polarisation": {"along a": 2.15, "along b": 2.06, "along c": 2.07}, "birefringence_at_long_wavelengths": 0.08, "birefringence_at_589_nm": 0.087, "abbe_number": 22, "onset_of_direct_absorption_at_1_per_μm_eV": 4.2, "onset_above_band_gap_eV": 0.13, "onset_of_direct_absorption_at_10_per_μm_eV": 4.72, "direct_absorption_at_589_nm_per_μm": 0, "efficiency_of_an_ideal_solar_cell_0.5_μm_thick_by_direct_absorption_percent": 0.0}, "ground_state": {"method": "r²SCAN", "program": "dft", "energy_above_hull_meV_per_atom": 40, "magnetic_order": "none"}, "notes_on_the_results": {"notes": ["Every transition is moved up by 1.17 eV, which makes the least direct gap 4.07 eV, as in HSE06. That is also its band gap.", "The transition across r²SCAN's least direct gap, at the zone-boundary point k = (0, 1, 0.5), is weak: its Kane energy 2|p|²/m is 0.09 eV, as a mean over polarisations (0.00 along a, 0.00 along b and 0.26 along c). The first transition at that point whose mean Kane energy is 1 eV or more lies 1.49 eV higher.", "Some polarisation reaches 1 per μm at 4.10 eV, and at 4.44 eV all of them do, a spread of 0.35 eV. By axis, it is first reached at 4.27 eV along a, 4.44 eV along b and 4.10 eV along c.", "Up to 11 eV, the mean ε₂, smoothed by 0.1 eV, has peaks of 6.9 at 5.6 eV, 4.8 at 8.7 eV and 4.7 at 9.8 eV.", "The remaining notes are on the crystal's structure and ground state.", "The crystal lies 40 meV per atom above another structure of this formula, one from the Materials Project in space group C2/m."]}, "run_times": {"this_property": ["HSE06 single point with band energies (27 atoms, 36 k-points, bands at 3 k-points): 39 s on 16 vCPUs (AMD EPYC).", "r²SCAN single point with independent-particle optics (27 atoms, 48 k-points, 233 bands, k·p interpolation between the k-points): 2.6 min on 4 vCPUs (AMD EPYC).", "r²SCAN single point with independent-particle optics (27 atoms, 48 k-points, 1 k-point for the optics, 87 empty bands): 58 s on 4 vCPUs (AMD EPYC).", "Together these used 25 vCPU-minutes."]}}